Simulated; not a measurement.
{"formula": "Na2WTe4O12", "space_group": "C2/c", "property": "relaxed structure and formation energy", "method": {"name": "r²SCAN", "program": "our DFT code", "known_error": "On oxides and halides in our tests, it missed measured formation enthalpies by 0.07 eV per atom and volumes by 1% on average. Its competing phases and elements may have used any of our builds. Put on one zero, their energies agreed within 0.13 meV per atom in nine of ten, but about one magnetic run in fifty ended in another state."}, "notes": ["A learned potential took the relaxation's first steps, and DFT finished it. No distortion of lower symmetry was looked for, except any that an order of spins or orbitals brings, so the crystal may be unstable against one.", "The values with spin–orbit coupling rest on a further run, with no atom moved. All the others leave it out. In our tests on six compounds, our DFT code and VASP differed by 0.01 eV per atom on average in the coupling's effect on the formation energy.", "The hull is built from a list of measured and predicted phases of these elements, in the same method. Most of those were relaxed by a learned potential and then loosely by DFT, which in a few left the potential's cell as it was.", "In our tests the cohesive energies of 22 transition metals missed by 0.4 eV per atom on average, and a compound carries its elements' errors in proportion.", "A label such as Te1 counts that element's sites, in the structure's order.", "The formation energy is relative to bcc Na, bcc W, trigonal Te and O₂ molecules.", "Our list of phases has no other structure of this formula, so none was compared.", "In a wide-gap oxide of Ti, V, Nb, Ta, Mo or W, the gap in r²SCAN is typically 0 to 15% below the measured edge of absorption, by our tests."], "values": {"formation_energy_eV_per_atom": -1.545, "energy_above_hull_meV_per_atom": 0, "cohesive_energy_eV_per_atom": 4.35, "band_gap_eV": 3.41, "gap_is_direct": false, "least_direct_gap_eV": 3.44, "density_g_per_cm3": 5.67, "volume_Å3_per_atom": 14.38, "magnetic_order": "none", "formation_energy_with_spin_orbit_eV_per_atom": -1.53, "band_gap_with_spin_orbit_eV": 3.33, "least_direct_gap_with_spin_orbit_eV": 3.37, "dimensions_of_bonding": 3, "is_polar": false, "nearest_neighbours_Å": {"W–O": 1.77, "Te–O": 1.85, "Na–O": 2.34}, "neighbours": {"Na": "7 O at 2.34 to 2.69 Å", "W": "6 O (2 at 1.77, 2 at 1.94 and 2 at 2.13 Å) [WO₆ octahedron, uneven bonds, angles 78 to 102°]", "Te1": "3 O (1 at 1.85, 1 at 1.87 and 1 at 1.97 Å) [TeO₃ trigonal pyramid]", "Te2": "5 O (3 at 1.88 to 2.03 and 2 at 2.31 to 2.36 Å)", "O1": "1 Te at 1.85 Å and 1 W at 2.13 Å (Te–O–W 138°)", "O2": "1 W at 1.77 Å", "O3": "1 W at 1.94 Å, 1 Te at 2.00 Å (W–O–Te 130°) and 1 Na at 2.34 Å", "O4 and O6": "2 Te (1 at 1.87 to 1.88 and 1 at 2.31 to 2.36 Å) and 2 Na at 2.37 to 2.65 Å", "O5": "2 Te at 1.97 and 2.03 Å (124° apart) and 2 Na at 2.53 and 2.69 Å"}, "shortest_distances_of_other_pairs_Å": {"Na–Na": 3.23, "Na–W": 3.69}, "lowest_mixture_of_other_formulas": [{"formula": "TeO2", "space_group": "P4_32_12", "share_of_atoms": 0.632, "formation_energy_eV_per_atom": -1.056, "structure_is_from": "the Materials Project"}, {"formula": "Na2WO4", "space_group": "Fd-3m", "share_of_atoms": 0.368, "formation_energy_eV_per_atom": -2.339, "structure_is_from": "the Materials Project"}], "energy_above_that_mixture_meV_per_atom": -17}, "measured": ["Measured at an unlisted temperature: a = 17.348 Å, b = 5.775 Å, c = 11.269 Å and β = 104.33° (Inorganic Chemistry, 1999; COD 4322506). The relaxed volume is 0.1% smaller. In the measured cell, the relaxed fractional coordinates put every atom within 0.05 Å of its measured place.", "Measured: density 5.66 g/cm³ (X-ray density, X-ray diffraction)."], "structure": {"cell": {"a": 17.386, "b": 5.754, "c": 11.294, "beta": 104.73}, "sites": [["Na", "8f", 0.2117, 0.2347, 0.2661], ["W", "4e", 0, 0.3378, 0.25], ["Te", "8f", 0.0954, 0.2146, 0.5971], ["Te", "8f", 0.1561, 0.3234, 0.936], ["O", "8f", 0.0134, 0.3777, 0.6361], ["O", "8f", 0.0246, 0.1437, 0.1442], ["O", "8f", 0.1092, 0.398, 0.339], ["O", "8f", 0.1596, 0.1484, 0.7533], ["O", "8f", 0.1628, 0.4876, 0.5899], ["O", "8f", 0.2431, 0.0741, 0.0731]], "relaxed_in": "r²SCAN", "before_relaxation": {"source": "a measured one from the Crystallography Open Database", "space_group": "C2/c", "cell": {"a": 17.348, "b": 5.775, "c": 11.269, "beta": 104.33}, "sites": [["Na", "8f", 0.2119, 0.2289, 0.2677], ["W", "4e", 0, 0.3404, 0.25], ["Te", "8f", 0.0955, 0.2167, 0.5965], ["Te", "8f", 0.156, 0.3268, 0.9349], ["O", "8f", 0.0135, 0.3769, 0.6361], ["O", "8f", 0.026, 0.1471, 0.1441], ["O", "8f", 0.1095, 0.3991, 0.3402], ["O", "8f", 0.157, 0.1498, 0.7526], ["O", "8f", 0.163, 0.4868, 0.5886], ["O", "8f", 0.2423, 0.073, 0.0747]]}}, "notes_on_the_results": {"notes": ["Through its 7 O, Na shares faces with 2 Na, edges with 4 Te, and corners with 1 W and 5 Te. Through its 6 O, W shares corners with 2 Na and 4 Te. Through its 3 O, Te1 shares an edge with 1 Na, and corners with 2 Na, 1 W and 2 Te (Te–O–Te 124 to 127°). Through its 5 O, Te2 shares edges with 3 Na and 1 Te, and corners with 3 Na, 1 W and 2 Te (Te–O–Te 124 to 127°).", "The relaxed crystal is itself among the listed phases, one from the Materials Project, and the Materials Project or the COD lists a sample in its space group.", "No moments survive from a start with parallel spins.", "The band gap is indirect, from a point near k = (0, 0, 0.33) to Γ. At their nearest, the two edges' k-points lie 0.19 Å⁻¹ apart. The least direct gap lies at Γ. Here k is in the reciprocal axes of the conventional cell."]}, "run_times": {"relaxation_and_ground_state": ["The learned potential PET-MAD, first guess at the structure, which DFT may not use (38 atoms): 19 s on 4 vCPUs (AMD EPYC).", "Our DFT code, r²SCAN single point, 2 runs (38 atoms): 16 s (25 k-points, spin-polarised) and 21 s (80 k-points) on 16 vCPUs (AMD EPYC).", "Our DFT code, r²SCAN single point (38 atoms, 16 k-points): 16 s on 4 vCPUs (AMD EPYC).", "Our DFT code, r²SCAN relaxation (38 atoms, 25 k-points, 10 steps): 25 s on 16 vCPUs (AMD EPYC).", "Our DFT code, r²SCAN single point with band energies, 3 runs (38 atoms, 25 k-points): from 14 s (bands at 10 k-points) to 27 s (bands at 64 k-points) on 16 vCPUs (AMD EPYC), summing to 60 s.", "Our DFT code, r²SCAN+SOC single point with band energies (38 atoms, 16 k-points, bands at 13 k-points): 35 s on 16 vCPUs (AMD EPYC).", "Together these used 44 vCPU-minutes."]}}